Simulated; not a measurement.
{"formula": "AgBiCr4O14", "space_group": "I4", "property": "pair of antisites", "of": {"defect": "Ag and Bi on each other's sites", "charge": 0}, "method": {"name": "r²SCAN supercell, relaxed in a fixed cell", "program": "dft", "known_error": "It wasn't checked against measurement; in our tests larger cells changed it by up to 0.52 eV, and may change it by more where the two atoms aren't neighbours or leave their sites."}, "notes": ["Two nearby atoms of unlike elements, from among Ag, Bi and Cr, were exchanged in a supercell of 80 atoms that repeats every 11.7 Å, and all atoms were relaxed in the fixed cell.", "Only the neutral defect was calculated, though in a crystal with a gap a charged one may cost less.", "The values leave out spin–orbit coupling.", "The remaining notes are on the crystal's structure and ground state.", "With spin–orbit coupling a gap in r²SCAN is usually too narrow, so it needn't be nearer the real one than the gap without."], "caution": "Some of these results are doubtful; see the notes after them.", "values": {"energy_to_exchange_two_nearby_atoms_eV": 0.25}, "structure": {"cell": {"a": 8.537, "c": 8.056}, "sites": [["Ag", "2a", 0, 0, -0.0075], ["Bi", "2a", 0, 0, 0.4107], ["Cr", "8c", 0.1205, 0.3379, 0.7104], ["O", "4b", 0, 0.5, 0.1861], ["O", "8c", 0.0724, 0.246, 0.8743], ["O", "8c", 0.0991, 0.2256, 0.5491], ["O", "8c", 0.1031, 0.8015, 0.2227]], "relaxed_in": "r²SCAN", "starting_structure": "a measured one from the Crystallography Open Database"}, "ground_state": {"method": "r²SCAN", "program": "dft", "energy_above_hull_meV_per_atom": 0, "magnetic_order": "none"}, "notes_on_the_results": {"notes": ["Those differ slightly, which adds to the error of any difference between the runs, and can by itself fail a check.", "The cheapest pair is Ag–Bi (3.37 Å), whose exchange takes 0.25 eV.", "The mean distance to the atoms that were nearest to each site goes from 2.52 to 2.41 Å with Bi on Ag's site (8 O) and from 2.41 to 2.52 Å with Ag on Bi's site (8 O, which end at 2.34 to 2.70 Å).", "The crystal's gap in r²SCAN is 2.04 eV, and the swap leaves 2.0 electrons in it, about 0.5 eV above the valence band. Further filled levels lie up to about 0.2 eV above the valence band.", "A learned potential (PET-OMat) finds the crystal itself ready to distort, which may be its own error, so DFT started from the undistorted crystal. Other minima weren't looked for, and one may be lower. Also relaxed: Bi–Cr (3.88 Å), 3.58 eV higher; Ag–Cr (3.81 Å), 4.37 eV higher; Bi–Cr (3.90 Å), 4.59 eV higher; Ag–Cr (3.94 Å), 4.92 eV higher.", "The remaining notes are on the crystal's structure and ground state.", "Without spin–orbit coupling, a wide gap in r²SCAN of an oxide of Bi is typically within about 10% of the measured edge of absorption."]}, "run_times": {"this_property": ["The learned potential PET-OMat, relaxations of a supercell with an antisite pair (80 atoms, 5 defect positions): 1.8 min on 16 vCPUs (Intel Xeon).", "r²SCAN relaxation in a fixed cell, 10 runs (80 atoms, 2×2×2 k-mesh): from 29 s (8 steps) to 5.7 min (spin-polarised, 24 steps) on 16 vCPUs (AMD EPYC), summing to 32 min.", "r²SCAN single point, 8 runs (80 atoms): from 19 s (16 k-points) to 73 s (2×2×2 k-mesh, spin-polarised) on 16 vCPUs (AMD EPYC), summing to 5.9 min.", "r²SCAN single point, 2 runs (20 atoms): 11 s (32 k-points) and 14 s (4×4×4 k-mesh) on 4 vCPUs (AMD EPYC).", "r²SCAN single point (80 atoms, 2×2×2 k-mesh, spin-polarised): 3.1 min on 16 vCPUs (AMD EPYC).", "Together these used 12 vCPU-hours.", "Its runs, timed or not, include those on the perfect crystal."]}}